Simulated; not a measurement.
{"formula": "AlGeP", "space_group": "P3m1", "property": "point defect", "of": {"defect": "As on P's site", "site": ["P", "1c", "2/3", "1/3", 0.4067]}, "method": {"name": "HSE06 supercell at one k-point, with the atoms held where r²SCAN left them after a search in PBEsol, and corrected for its size", "program": "VASP 6.6.1, with our DFT code for the band gap and the permittivities, and pydefect 0.10.1 for the correction"}, "notes": ["VASP then ran HSE06 on one of the defect's structures and on the perfect cell, with the atoms held. Those are the states that were stable in r²SCAN or might become so, and the hybrid hasn't tested any other charge. The valence-band top is the perfect cell's highest level, moved by r²SCAN's step from its k-point to the true top, and the gap of 1.3 eV is HSE06's by our DFT code.", "An electron that might trap itself beside it wasn't sought. Only the nearest neighbours are listed, so longer bonds may be left out."], "structure": {"cell": {"a": 3.92, "c": 9.641}, "sites": [["Al", "1a", 0, 0, 0], ["Al", "1b", "1/3", "2/3", 0.3268], ["Ge", "1a", 0, 0, 0.7411], ["Ge", "1c", "2/3", "1/3", 0.6521], ["P", "1b", "1/3", "2/3", 0.0816], ["P", "1c", "2/3", "1/3", 0.4067]], "relaxed_in": "r²SCAN", "starting_structure": "a calculated one from the Alexandria database"}, "values": {"host_band_gap_eV": 1.29, "stable_charges": [0], "transition_levels": []}, "ground_state": {"method": "r²SCAN", "program": "our DFT code", "energy_above_hull_meV_per_atom": 63, "magnetic_order": "none"}, "notes_on_the_results": {"notes": ["Charges from +2 to −2 were calculated, in a supercell of 54 atoms whose images lie 11.8 Å apart. There, at one mean-value k-point, away from Γ, VASP relaxed 16 defect structures with PBEsol, and then, with r²SCAN, the best at each charge that the defect held. A relaxation stops, often at its first step in the second functional, once it is predicted to gain under 4 meV more in the first or 8 meV in the second, and that gain is counted. One that runs out of steps may have up to 50 meV left. The size correction (after Kumagai and Oba) uses a static permittivity of 11.3 to 11.4 by axis. Of two sites it is on the one that is lowest at a charge of 0, by 0.01 eV in PBEsol. Its other charges were started only there, and on another site its levels may differ.", "The defect is neutral at every Fermi level, with no level found in the gap. No positive state was found to be stable in the gap. No negative state was found to be stable in the gap.", "Counting from the valence-band top, the study from r²SCAN's energies, in the same gap, has no level in the gap.", "At a charge of 0, it has 1 Ge at 2.44 Å and 3 Al at 2.45 Å, where P had 1 Ge at 2.37 Å and 3 Al at 2.39 Å.", "The remaining notes are on the crystal's structure and ground state.", "At its size, the gap in r²SCAN is typically 20 to 40% too narrow, by our tests, and can be under half the real one."], "on_the_method": {"known_error": "This sort of defect wasn't checked systematically, but donors' levels deeper than 0.1 eV were 0.3 eV from measured ones on average, and anion vacancies' 0.5 eV."}}, "run_times": {"this_property": ["Our DFT code, r²SCAN single point (6 atoms, 72 k-points): 6 s on 4 vCPUs (AMD EPYC).", "Our DFT code, HSE06 single point (6 atoms, 144 k-points): 27 s on 16 vCPUs (AMD EPYC).", "Our DFT code, r²SCAN single point with band energies (6 atoms, 144 k-points, bands at 4 k-points): 5 s on 4 vCPUs (AMD EPYC).", "Our DFT code, r²SCAN DFPT Γ-point phonons, permittivity and Born charges with their ground state (6 atoms, 243 k-points, 1,125-point k-mesh for the density and further k-points of its own for the field's response): 39 s on 16 vCPUs (AMD EPYC).", "pydefect, finite-size charge corrections, 12 runs: 2 to 3 s each on 4 vCPUs (Intel Xeon), summing to 25 s.", "Its runs, timed or not, include those on the perfect crystal, and the semilocal search for the defect's structures."]}}